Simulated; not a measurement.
{"material": "amorphous SiO₂/largely crystalline HfO₂ with an oxide layer of 75% Sn and 25% W", "family": "dipole layers between amorphous silica and largely crystalline hafnia", "design": {"dopant": "Sn", "codopant": "W", "share": 25}, "added_cations_1e14_per_cm2": {"Sn": 5.44, "W": 1.81}, "method": "Learned potentials made this structure. NEP89 quenched the two films, and PET-MAD relaxed them, and then, with every mass set to 25 u, melted the middle of the stack at 5000 K, held it at 3200 K for 4.5 ps, cooled it to 1400 K in 9 ps and then to 100 K, and relaxed it. r²SCAN at 500 eV (PAW, Γ point, dipole correction) then relaxed it for up to 12 steps, towards 0.12 eV/Å. Atoms tagged 0 stayed where the potentials put them, and those tagged 2 moved as one body. The undoped stacks' and crystalline oxides' values were calculated beforehand in the DFT code, with the same PAW files. A threshold shift is the vacuum step of a blank, which is the same stack with a layer of HfO₂, less this stack's.", "check_against_measurements": "This method missed its check: for six elements, differences between mean shifts were 0.32 V off, where 0.25 was allowed and predicting no change gives 0.44. That supports a large change's direction, and not its size. The other quantities are unchecked. No measured shift was compared for Sn. No measured shift was compared for W.", "limits": "There is no silicon channel, gate metal or fixed charge, and the layer was put at the interface by hand. The potentials have no explicit long-range electrostatics. PET-MAD's energies favour large dipoles more than r²SCAN's do, so it probably exaggerates differences between layers. The slab's free faces can set its gap. The melt's height is fixed by an assumed volume for each oxide, which the added thickness mostly repeats.", "note": "This is one small glass. Its step scatters from glass to glass by 0.6 to 1.2 V, depending on the layer, so only the mean of many is a prediction. A state's shares are as the DFT code divides it among the atoms, and another division would give other shares.", "zero_of_the_shifts": "The blank only adds HfO₂ to HfO₂, which should shift nothing, yet its vacuum step lies 0.26 ± 0.05 V from that of the stack with no layer, for an unknown cause. So the zero of these shifts is unsure by about that much, and those from the blank were mostly more negative than the measured ones. This layer's mean shift is negative from the blank and positive from the stack with no layer, so the calculation doesn't show which way it moves a threshold.", "threshold_shift_of_all_cells_V": {"mean": -0.111, "standard_error": 0.076, "cells": 116, "mean_from_the_stack_with_no_layer": 0.153}, "r2SCAN": {"vacuum_step_hafnia_less_silica_eV": -2.002, "slab_gap_eV": 3.063, "highest_filled_state_shares": {"O": 0.96, "Si": 0.01, "Hf": 0.01, "W": 0.0, "Sn": 0.02}, "lowest_empty_state_shares": {"O": 0.39, "Si": 0.0, "Hf": 0.08, "W": 0.51, "Sn": 0.02}, "threshold_shift_V": 0.575, "largest_force_left_eV_per_angstrom": 0.097, "dopants": {"Sn": {"effective_coordination_number": 4.54, "oxygen_bond_angstrom": 1.996, "share_of_its_oxygens_on_Si": 0.38, "share_of_its_oxygens_on_Hf": 0.33}, "W": {"effective_coordination_number": 4.81, "oxygen_bond_angstrom": 1.858, "share_of_its_oxygens_on_Si": 0.0, "share_of_its_oxygens_on_Hf": 0.8}}, "Si_O_Si_bridges": 43, "oxygens_on_one_Si": 10, "O_O_bonds": 0}, "structure_from_the_learned_potentials": {"cell_angstrom": [10.5, 10.5, 30.0], "elements": "O Si Si Si O O O Si O O O Si Si O Si O Si Si Si O Si O O Si O O O Si Si O O O O O Si O O Si O O Si O O O O Si O O Si O O O O Si O Si O O O Si Si O O Si O O O O O O O O O O O O O O O Hf O O O Hf O O O Hf O O Hf O Hf O O O O Hf O O O Hf O O Hf O O Hf Hf Hf O O O Hf O Hf O O O O O Hf Hf Hf Hf O O O Hf Hf O O Hf O O O Hf Hf Hf O Hf O O O O W O O Sn O O O O O O O Sn O Sn O Sn O O O O O O Sn Sn W", "tags": "00111100000110111001000110100110001110100111110011010100111110001101111012212111111212121221211121122221122121122121221212122111122212221121222111111111111111111111111111", "positions_angstrom": [[3.377, 3.662, 6.141], [4.443, 4.417, 7.125], [7.139, 6.542, 9.298], [2.162, 1.56, 11.099], [6.715, 4.066, 12.6], [9.627, 1.403, 13.783], [4.053, 10.207, 8.59], [3.452, 9.07, 7.587], [10.32, 10.194, 5.954], [0.429, 7.787, 7.238], [9.6, 4.135, 7.452], [3.648, 8.576, 12.432], [4.557, 10.217, 10.134], [0.727, 4.237, 5.497], [6.251, 2.56, 12.073], [2.595, 3.068, 10.686], [0.755, 7.468, 11.517], [1.226, 7.245, 8.586], [0.24, 4.218, 8.571], [0.242, 3.506, 12.656], [5.361, 7.169, 7.069], [0.87, 9.965, 8.409], [9.397, 2.346, 5.464], [8.279, 7.993, 11.648], [0.874, 1.188, 10.206], [4.699, 8.564, 6.683], [3.5, 0.704, 10.866], [9.644, 3.925, 5.866], [10.428, 0.563, 9.084], [4.405, 7.299, 13.075], [8.966, 0.19, 9.783], [4.219, 6.012, 7.002], [7.773, 5.666, 8.097], [6.551, 6.678, 6.077], [10.394, 4.543, 11.506], [5.624, 1.667, 13.243], [10.309, 3.813, 10.05], [0.819, 9.331, 6.909], [3.51, 9.406, 18.81], [2.749, 7.837, 8.424], [1.814, 3.294, 6.344], [8.151, 7.562, 10.056], [1.654, 1.383, 12.633], [2.056, 8.139, 12.225], [6.652, 5.469, 10.408], [0.541, 2.174, 13.53], [6.019, 4.172, 6.732], [0.948, 5.666, 8.682], [7.629, 0.271, 10.743], [6.143, 0.091, 10.058], [9.992, 1.498, 7.831], [9.831, 7.949, 12.132], [1.41, 1.772, 5.933], [4.004, 3.788, 10.278], [2.364, 9.515, 6.458], [7.235, 5.285, 6.587], [3.818, 9.83, 13.422], [3.927, 5.178, 11.124], [0.693, 7.88, 9.965], [7.053, 3.197, 17.235], [7.362, 5.355, 11.87], [4.112, 3.984, 8.65], [5.928, 7.349, 8.597], [10.37, 1.303, 6.25], [7.357, 6.895, 12.47], [8.924, 5.093, 11.746], [1.483, 3.366, 7.942], [7.754, 9.52, 11.802], [4.347, 8.843, 10.974], [4.596, 4.344, 14.312], [5.23, 2.878, 10.836], [8.346, 4.826, 5.471], [8.672, 1.332, 20.698], [3.42, 5.302, 22.719], [10.419, 0.05, 22.716], [0.171, 0.881, 18.987], [6.919, 7.829, 22.528], [6.49, 4.458, 19.814], [2.383, 4.389, 16.727], [3.527, 8.141, 20.456], [5.052, 6.645, 20.74], [1.536, 9.23, 20.24], [3.256, 6.794, 18.807], [10.42, 3.828, 24.104], [9.349, 10.109, 16.317], [8.668, 2.534, 24.476], [8.897, 3.818, 20.42], [1.669, 1.164, 22.998], [5.17, 1.853, 20.785], [5.169, 7.786, 24.484], [3.42, 3.826, 24.101], [9.482, 2.144, 16.79], [5.171, 1.163, 22.998], [10.338, 6.195, 19.1], [1.662, 6.706, 20.854], [2.9, 1.526, 18.691], [3.418, 2.575, 22.515], [8.744, 10.493, 19.015], [1.682, 9.859, 17.206], [1.673, 4.974, 24.535], [3.419, 0.048, 22.713], [8.669, 6.42, 23.016], [1.669, 2.534, 24.469], [5.521, 3.985, 17.299], [1.754, 5.297, 19.278], [8.67, 10.23, 24.532], [10.42, 5.304, 22.723], [6.864, 8.213, 20.429], [10.418, 9.083, 24.111], [9.916, 8.309, 16.589], [0.324, 7.582, 14.786], [5.17, 2.532, 24.47], [10.412, 2.579, 22.517], [8.454, 5.379, 19.234], [5.17, 4.973, 24.534], [10.332, 7.845, 20.367], [10.41, 7.83, 22.53], [8.667, 7.787, 24.49], [3.134, 6.849, 15.515], [6.918, 2.577, 22.516], [1.906, 5.366, 13.863], [8.669, 1.167, 23.001], [7.018, 2.668, 20.39], [5.172, 6.415, 23.012], [6.921, 3.826, 24.104], [8.633, 9.26, 20.612], [5.195, 9.183, 20.759], [7.217, 2.04, 18.448], [3.288, 8.115, 17.087], [3.42, 9.082, 24.108], [6.922, 5.302, 22.72], [1.671, 10.229, 24.529], [0.048, 2.602, 20.33], [5.168, 10.229, 24.53], [1.667, 7.787, 24.482], [8.671, 4.975, 24.536], [5.188, 5.723, 18.837], [3.331, 2.651, 20.415], [6.92, 9.081, 24.11], [7.034, 2.486, 15.78], [1.67, 6.416, 23.012], [6.92, 0.049, 22.716], [3.417, 7.827, 22.527], [8.637, 6.711, 20.936], [1.736, 1.365, 20.9], [1.358, 6.248, 15.37], [7.01, 6.803, 18.974], [5.174, 7.239, 17.354], [0.517, 3.306, 16.595], [7.541, 1.737, 11.457], [0.575, 3.647, 18.575], [0.008, 5.121, 15.923], [0.876, 5.837, 11.55], [8.069, 4.419, 17.537], [4.644, 9.367, 16.101], [7.042, 9.524, 18.496], [6.489, 8.706, 16.712], [9.903, 8.816, 18.575], [3.718, 5.503, 13.044], [1.598, 3.936, 20.772], [4.979, 0.372, 14.631], [6.875, 10.279, 15.244], [4.016, 1.593, 15.836], [3.672, 4.331, 19.36], [1.274, 2.544, 14.93], [1.289, 7.228, 17.108], [8.109, 7.62, 16.394], [4.031, 3.513, 15.968], [8.484, 1.131, 15.366], [1.905, 0.018, 18.842]]}, "structure_after_r2SCAN": {"cell_angstrom": [10.5, 10.5, 30.0], "elements": "O Si Si Si O O O Si O O O Si Si O Si O Si Si Si O Si O O Si O O O Si Si O O O O O Si O O Si O O Si O O O O Si O O Si O O O O Si O Si O O O Si Si O O Si O O O O O O O O O O O O O O O Hf O O O Hf O O O Hf O O Hf O Hf O O O O Hf O O O Hf O O Hf O O Hf Hf Hf O O O Hf O Hf O O O O O Hf Hf Hf Hf O O O Hf Hf O O Hf O O O Hf Hf Hf O Hf O O O O W O O Sn O O O O O O O Sn O Sn O Sn O O O O O O Sn Sn W", "tags": "00111100000110111001000110100110001110100111110011010100111110001101111012212111111212121221211121122221122121122121221212122111122212221121222111111111111111111111111111", "positions_angstrom": [[3.377, 3.662, 6.141], [4.443, 4.417, 7.125], [7.14, 6.542, 9.294], [2.196, 1.544, 11.076], [6.7, 4.074, 12.604], [9.835, 1.235, 13.869], [4.053, 10.207, 8.59], [3.452, 9.07, 7.587], [10.32, 10.194, 5.954], [0.429, 7.787, 7.238], [9.6, 4.135, 7.452], [3.697, 8.529, 12.386], [4.585, 10.213, 10.118], [0.727, 4.237, 5.497], [6.261, 2.582, 12.032], [2.609, 3.056, 10.672], [0.772, 7.43, 11.493], [1.226, 7.245, 8.586], [0.24, 4.218, 8.571], [0.226, 3.444, 12.646], [5.361, 7.169, 7.069], [0.87, 9.965, 8.409], [9.397, 2.346, 5.464], [8.303, 7.99, 11.641], [0.885, 1.168, 10.22], [4.699, 8.564, 6.683], [3.539, 0.696, 10.861], [9.644, 3.925, 5.866], [10.428, 0.563, 9.084], [4.482, 7.246, 12.982], [8.976, 0.188, 9.786], [4.219, 6.012, 7.002], [7.773, 5.666, 8.097], [6.551, 6.678, 6.077], [10.382, 4.502, 11.5], [5.607, 1.667, 13.168], [10.294, 3.789, 10.042], [0.819, 9.331, 6.909], [3.406, 9.416, 18.557], [2.749, 7.837, 8.424], [1.814, 3.294, 6.344], [8.159, 7.561, 10.053], [1.752, 1.373, 12.63], [2.102, 8.069, 12.197], [6.664, 5.482, 10.421], [0.649, 2.151, 13.53], [6.019, 4.172, 6.732], [0.948, 5.666, 8.682], [7.65, 0.274, 10.747], [6.168, 0.092, 10.062], [9.992, 1.498, 7.831], [9.857, 7.922, 12.118], [1.41, 1.772, 5.933], [4.009, 3.791, 10.264], [2.364, 9.515, 6.458], [7.235, 5.285, 6.587], [3.867, 9.762, 13.41], [3.91, 5.174, 11.111], [0.693, 7.886, 9.959], [7.081, 3.285, 17.125], [7.366, 5.362, 11.882], [4.112, 3.984, 8.65], [5.928, 7.349, 8.597], [10.37, 1.303, 6.25], [7.394, 6.9, 12.483], [8.924, 5.057, 11.78], [1.483, 3.366, 7.942], [7.786, 9.522, 11.805], [4.379, 8.83, 10.935], [4.472, 4.262, 14.224], [5.257, 2.894, 10.791], [8.346, 4.826, 5.471], [8.704, 1.398, 20.612], [3.495, 5.355, 22.594], [10.494, 0.104, 22.591], [0.156, 1.007, 18.929], [6.993, 7.882, 22.404], [6.592, 4.524, 19.743], [2.491, 4.392, 16.794], [3.568, 8.186, 20.306], [5.14, 6.711, 20.619], [1.588, 9.314, 20.15], [3.405, 6.8, 18.646], [10.495, 3.881, 23.98], [9.11, 10.472, 16.746], [8.743, 2.587, 24.351], [8.963, 3.878, 20.305], [1.744, 1.218, 22.874], [5.252, 1.885, 20.673], [5.243, 7.84, 24.36], [3.495, 3.88, 23.977], [9.47, 2.542, 16.489], [5.246, 1.217, 22.874], [10.47, 6.277, 18.983], [1.785, 6.757, 20.724], [2.952, 1.578, 18.556], [3.493, 2.628, 22.39], [8.746, 10.571, 18.894], [1.423, 10.193, 17.072], [1.748, 5.027, 24.411], [3.494, 0.102, 22.588], [8.744, 6.473, 22.891], [1.743, 2.587, 24.345], [5.523, 3.996, 17.227], [1.869, 5.304, 19.178], [8.744, 10.284, 24.408], [10.495, 5.357, 22.598], [6.918, 8.262, 20.307], [10.493, 9.137, 23.986], [10.16, 8.77, 16.53], [0.374, 7.918, 14.691], [5.244, 2.586, 24.346], [10.487, 2.632, 22.393], [8.585, 5.445, 19.113], [5.245, 5.026, 24.41], [10.408, 7.908, 20.262], [10.485, 7.884, 22.405], [8.742, 7.841, 24.366], [3.183, 6.916, 15.345], [6.993, 2.63, 22.391], [1.818, 5.534, 13.8], [8.744, 1.22, 22.876], [7.093, 2.726, 20.283], [5.246, 6.469, 22.888], [6.996, 3.879, 23.979], [8.686, 9.294, 20.504], [5.208, 9.239, 20.551], [7.314, 2.121, 18.325], [3.552, 8.065, 16.941], [3.494, 9.135, 23.983], [6.996, 5.355, 22.596], [1.745, 10.282, 24.405], [0.095, 2.67, 20.228], [5.243, 10.282, 24.406], [1.742, 7.841, 24.358], [8.746, 5.028, 24.412], [5.32, 5.731, 18.726], [3.423, 2.672, 20.297], [6.994, 9.135, 23.986], [6.994, 2.556, 15.68], [1.744, 6.47, 22.888], [6.995, 0.102, 22.591], [3.492, 7.88, 22.403], [8.731, 6.741, 20.814], [1.816, 1.391, 20.758], [1.341, 6.534, 15.263], [7.124, 6.857, 18.862], [5.384, 7.189, 17.152], [0.621, 3.501, 16.481], [7.565, 1.743, 11.462], [0.573, 3.743, 18.481], [0.107, 5.362, 15.906], [0.868, 5.797, 11.5], [8.016, 4.567, 17.42], [4.846, 9.365, 16.017], [7.049, 9.536, 18.433], [6.704, 8.745, 16.604], [9.994, 8.893, 18.513], [3.655, 5.513, 13.012], [1.685, 3.959, 20.659], [5.065, 0.354, 14.543], [7.005, 10.33, 15.089], [4.093, 1.529, 15.788], [3.794, 4.377, 19.336], [1.425, 2.653, 14.877], [1.424, 7.517, 16.968], [8.425, 7.893, 16.238], [4.033, 3.447, 15.918], [8.493, 1.273, 15.323], [1.885, 0.122, 18.732]]}, "run_times": ["melt and quench of 2 cells with the learned potential PET-MAD, 64 runs (170 atoms): 2,104 to 5,144 s each on 4 vCPUs (AMD EPYC, Intel Xeon).", "r²SCAN relaxation, 128 runs (170 atoms): 124 to 938 s each on 16 vCPUs (AMD EPYC, Intel Xeon).", "HSE06 single point, 3 runs (170 atoms): 432 to 1,078 s each on 16 vCPUs (AMD EPYC, Intel Xeon)."]}